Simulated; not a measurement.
{"formula": "SrEu(OH)2Br2", "space_group": "Cm", "property": "magnetic ground state among collinear orders", "method": {"name": "r²SCAN", "program": "dft", "known_error": "On compounds whose moments are Eu's in our tests, it told rightly whether a magnet has a net moment or is an antiferromagnet in 40 of 65, gave a net moment to 25 of the 51 antiferromagnets, and gave moments to all 6 that have no magnetic order. Its competing phases and elements may have used any of our builds. Put on one zero, their energies agreed within 0.13 meV per atom in nine of ten, but about one magnetic run in fifty ended in another state."}, "notes": ["The moments are spins alone, and a site's is that within a sphere whose radius is about 0.4 of its atom's shortest bond.", "r²SCAN can make the volume of a compound of divalent Eu 5% too small.", "r²SCAN puts europium's filled 4f states too high, so the real gap may be much wider than r²SCAN's."], "caution": "Some of these results are doubtful; see the notes after them.", "values": {"magnetic_order": "ferromagnetic", "kind_of_order_is_decided_in_this_method": false, "net_moment_μB_per_formula_unit": 7.0, "magnetisation_T": 0.53, "site_moments_μB": {"Eu": 6.73}, "list_of_orders": [{"order": "parallel spins", "energy_meV_per_magnetic_atom": 0}, {"order": "spins opposed in none of the Eu–Eu pairs at 4.04 Å, none at 6.12 Å and all at 7.20 Å", "energy_meV_per_magnetic_atom": 0.2}, {"order": "spins opposed in none of the Eu–Eu pairs at 4.04 Å, all at 6.12 Å and none at 7.20 Å", "energy_meV_per_magnetic_atom": 1.3}, {"order": "spins opposed in none of the Eu–Eu pairs at 4.04 Å, all at 6.12 Å and all at 7.20 Å", "energy_meV_per_magnetic_atom": 1.4}, {"order": "spins opposed in all of the Eu–Eu pairs at 4.04 Å, half at 6.12 Å and half at 7.20 Å", "energy_meV_per_magnetic_atom": 2.8}]}, "structure": {"cell": {"a": 11.56, "b": 4.043, "c": 7.532, "beta": 119.14}, "sites": [["Sr", "2a", 0, 0, 0], ["Eu", "2a", 0.3599, 0, 0.4991], ["O", "2a", 0.375, 0, 0.8338], ["O", "2a", 0.9844, 0, 0.661], ["H", "2a", 0.0605, 0, 0.6405], ["H", "2a", 0.2971, 0, 0.8496], ["Br", "2a", 0.6069, 0, 0.4086], ["Br", "2a", 0.7537, 0, 0.0946]], "relaxed_in": "r²SCAN", "starting_structure": "a calculated one from the Open Quantum Materials Database"}, "ground_state": {"method": "r²SCAN", "program": "dft", "energy_above_hull_meV_per_atom": 9}, "notes_on_the_results": {"notes": ["By their coarse meshes of k-points, the list's energies can be several meV off.", "The magnetic order is undecided, since the lowest states are too close to rank with confidence. One of them has opposed spins and no net moment, and the values are for another.", "This is the lowest state found from five collinear starts. The list's distances and energies, per Eu, are from rougher runs with fewer k-points, on the structure relaxed from parallel spins. With the full k-points, and relaxed only where that promised a gain, the best other state lies 0.2 meV per Eu higher. The gap depends on the order: in r²SCAN and on the same k-points, another state, with opposed spins and no net moment, has a gap that is 0.09 eV wider."]}}